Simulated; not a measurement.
{"material": "amorphous SiO₂/largely crystalline HfO₂ with an oxide layer of 75% Ba and 25% Ga", "family": "dipole layers between amorphous silica and largely crystalline hafnia", "design": {"dopant": "Ba", "codopant": "Ga", "share": 25}, "added_cations_1e14_per_cm2": {"Ba": 5.44, "Ga": 1.81}, "method": "Learned potentials made this structure. NEP89 quenched the two films, and PET-MAD relaxed them, and then, with every mass set to 25 u, melted the middle of the stack at 5000 K, held it at 3200 K for 4.5 ps, cooled it to 1400 K in 9 ps and then to 100 K, and relaxed it. r²SCAN at 500 eV (PAW, Γ point, dipole correction) then relaxed it for up to 12 steps, towards 0.12 eV/Å. Atoms tagged 0 stayed where the potentials put them, and those tagged 2 moved as one body. The undoped stacks' and crystalline oxides' values were calculated beforehand in the DFT code, with the same PAW files. A threshold shift is the vacuum step of a blank, which is the same stack with a layer of HfO₂, less this stack's.", "check_against_measurements": "This method missed its check: for six elements, differences between mean shifts were 0.32 V off, where 0.25 was allowed and predicting no change gives 0.44. That supports a large change's direction, and not its size. The other quantities are unchecked. No measured shift was compared for Ba. No measured shift was compared for Ga.", "limits": "There is no silicon channel, gate metal or fixed charge, and the layer was put at the interface by hand. The potentials have no explicit long-range electrostatics. PET-MAD's energies favour large dipoles more than r²SCAN's do, so it probably exaggerates differences between layers. The slab's free faces can set its gap. The melt's height is fixed by an assumed volume for each oxide, which the added thickness mostly repeats.", "note": "This is one small glass. Its step scatters from glass to glass by 0.6 to 1.2 V, depending on the layer, so only the mean of many is a prediction. A state's shares are as the DFT code divides it among the atoms, and another division would give other shares.", "zero_of_the_shifts": "The blank only adds HfO₂ to HfO₂, which should shift nothing, yet its vacuum step lies 0.26 ± 0.05 V from that of the stack with no layer, for an unknown cause. So the zero of these shifts is unsure by about that much, and those from the blank were mostly more negative than the measured ones.", "threshold_shift_of_all_cells_V": {"mean": -0.986, "standard_error": 0.088, "cells": 128, "mean_from_the_stack_with_no_layer": -0.721}, "r2SCAN": {"vacuum_step_hafnia_less_silica_eV": -1.46, "slab_gap_eV": 3.876, "highest_filled_state_shares": {"O": 0.93, "Si": 0.03, "Hf": 0.0, "Ba": 0.03, "Ga": 0.0}, "lowest_empty_state_shares": {"O": 0.48, "Si": 0.0, "Hf": 0.41, "Ba": 0.02, "Ga": 0.09}, "threshold_shift_V": -0.402, "largest_force_left_eV_per_angstrom": 0.086, "dopants": {"Ba": {"effective_coordination_number": 5.66, "oxygen_bond_angstrom": 2.717, "share_of_its_oxygens_on_Si": 0.62, "share_of_its_oxygens_on_Hf": 0.41}, "Ga": {"effective_coordination_number": 4.23, "oxygen_bond_angstrom": 1.905, "share_of_its_oxygens_on_Si": 0.25, "share_of_its_oxygens_on_Hf": 0.75}}, "Si_O_Si_bridges": 44, "oxygens_on_one_Si": 9, "O_O_bonds": 0}, "structure_from_the_learned_potentials": {"cell_angstrom": [10.5, 10.5, 29.0], "elements": "O O O O Si O Si O O O O O Si O O Si Si Si O Si Si O O O Si O Si O O Si O O O Si O O O O O Si Si O O Si O O O O O Si Si O O O O O O Si Si O Si O O O Si Si O O Si O O Si O Hf Hf O O O O O O O O O O O O Hf O O Hf Hf O O O Hf Hf O O Hf O Hf Hf O Hf Hf Hf Hf O O Hf O Hf O O O O O O O O O O Hf O O O O Hf Hf Hf Hf O O O O Hf O Hf O O Hf O O O Ba Ba Ba Ga O Ba O Ga Ba O O O Ba O O O", "tags": "01001111001000010100011011110001001000001110110010001011111100011010110121211222221112211222122211121112112111222212111121112122211212222221211111111111111111111", "positions_angstrom": [[7.958, 3.794, 7.513], [6.143, 8.817, 9.979], [5.118, 6.359, 5.213], [9.864, 5.05, 5.962], [2.961, 9.565, 9.484], [0.723, 2.871, 9.555], [3.398, 3.356, 11.059], [9.91, 8.25, 13.349], [9.252, 0.925, 7.664], [0.346, 1.408, 5.531], [4.909, 2.77, 11.416], [6.62, 9.999, 7.527], [1.799, 3.466, 8.475], [5.679, 4.941, 7.302], [5.818, 0.955, 5.354], [9.046, 6.848, 13.607], [1.825, 1.175, 6.209], [3.21, 5.33, 13.47], [1.164, 7.209, 6.42], [4.845, 2.131, 5.905], [5.746, 4.946, 5.669], [6.514, 3.495, 9.559], [7.436, 2.232, 11.853], [1.703, 10.051, 6.214], [1.005, 1.459, 10.482], [8.703, 6.842, 15.199], [7.098, 6.35, 11.407], [6.891, 4.752, 11.748], [5.318, 7.782, 7.543], [0.31, 5.913, 6.994], [3.46, 8.271, 5.868], [3.388, 4.758, 11.875], [8.858, 8.914, 8.693], [5.643, 9.071, 8.476], [3.488, 8.411, 10.57], [2.117, 8.838, 8.293], [7.311, 4.863, 5.204], [4.976, 3.59, 5.153], [1.847, 2.175, 7.497], [2.095, 8.552, 6.695], [9.355, 7.474, 9.346], [0.515, 0.017, 14.024], [8.19, 0.576, 10.094], [9.296, 1.217, 6.035], [7.593, 7.073, 12.798], [3.127, 3.718, 9.438], [4.357, 10.012, 8.794], [9.771, 6.56, 8.019], [8.089, 6.645, 10.135], [6.4, 3.652, 7.986], [5.002, 7.804, 5.943], [8.697, 2.614, 5.459], [0.06, 7.543, 10.367], [8.28, 0.032, 5.485], [0.157, 0.256, 9.652], [10.175, 1.752, 11.581], [5.557, 6.84, 11.284], [9.228, 10.487, 8.976], [8.644, 1.14, 11.538], [9.563, 5.465, 13.048], [6.719, 10.214, 5.89], [3.318, 1.574, 5.631], [5.481, 2.404, 7.415], [2.144, 2.417, 11.537], [9.587, 9.827, 13.842], [8.514, 4.124, 6.016], [2.356, 0.319, 10.335], [6.064, 8.851, 5.265], [6.44, 3.323, 11.142], [3.864, 6.774, 13.679], [1.253, 4.799, 7.726], [5.071, 8.392, 11.173], [6.091, 2.406, 22.024], [6.286, 0.419, 18.256], [7.555, 2.404, 23.416], [4.374, 3.109, 17.909], [6.818, 4.069, 16.725], [0.837, 5.907, 22.027], [0.838, 9.411, 22.023], [0.84, 2.41, 22.033], [8.813, 9.42, 21.826], [3.602, 7.66, 23.782], [4.402, 0.689, 20.005], [8.771, 2.266, 14.928], [1.584, 3.577, 16.441], [6.408, 4.152, 23.846], [3.565, 9.421, 21.827], [3.459, 3.103, 16.074], [7.228, 9.273, 19.262], [3.6, 4.158, 23.793], [4.978, 7.655, 22.317], [7.56, 5.904, 23.415], [4.775, 4.248, 20.205], [1.163, 7.659, 23.835], [8.816, 2.408, 21.834], [4.972, 0.657, 22.316], [6.124, 4.332, 18.598], [2.272, 4.285, 19.859], [6.748, 8.173, 16.642], [10.222, 0.66, 22.318], [2.222, 7.579, 20.092], [6.036, 7.74, 18.44], [3.431, 9.314, 19.65], [6.413, 7.655, 23.842], [3.413, 5.944, 19.644], [3.436, 2.565, 19.661], [7.56, 9.408, 23.412], [0.916, 4.111, 18.305], [6.644, 2.221, 19.06], [1.806, 2.111, 18.703], [2.31, 5.907, 23.412], [6.087, 9.406, 22.027], [2.308, 2.408, 23.421], [8.848, 4.159, 23.79], [8.338, 0.832, 17.998], [1.156, 0.657, 23.845], [10.172, 5.816, 18.238], [8.734, 9.781, 15.212], [9.88, 7.72, 20.134], [9.573, 3.025, 17.855], [8.847, 0.656, 23.791], [4.787, 9.396, 18.146], [10.126, 4.0, 20.169], [8.919, 5.705, 19.762], [6.405, 0.657, 23.841], [9.783, 0.58, 20.16], [3.598, 0.66, 23.789], [1.159, 4.161, 23.847], [10.225, 7.66, 22.314], [8.728, 2.338, 19.607], [0.86, 7.573, 18.56], [10.224, 4.156, 22.321], [9.771, 8.669, 17.689], [8.815, 5.91, 21.83], [8.852, 7.661, 23.783], [3.567, 5.905, 21.83], [2.309, 9.412, 23.411], [3.565, 2.412, 21.835], [4.972, 4.153, 22.321], [7.659, 4.14, 19.933], [6.089, 5.903, 22.03], [7.93, 2.395, 16.582], [1.917, 9.346, 18.334], [3.346, 1.433, 15.25], [5.015, 9.292, 12.475], [0.551, 0.542, 16.913], [5.759, 0.715, 13.905], [0.584, 5.282, 11.141], [8.555, 8.326, 16.317], [2.102, 6.031, 18.034], [6.048, 6.155, 15.011], [4.763, 7.7, 20.162], [8.988, 9.425, 19.768], [0.402, 3.076, 13.96], [6.272, 1.144, 16.425], [1.63, 5.336, 13.595], [4.87, 6.008, 18.124], [2.205, 8.684, 12.989], [8.566, 0.028, 12.721], [4.0, 4.296, 14.527], [7.336, 6.256, 18.734]]}, "structure_after_r2SCAN": {"cell_angstrom": [10.5, 10.5, 29.0], "elements": "O O O O Si O Si O O O O O Si O O Si Si Si O Si Si O O O Si O Si O O Si O O O Si O O O O O Si Si O O Si O O O O O Si Si O O O O O O Si Si O Si O O O Si Si O O Si O O Si O Hf Hf O O O O O O O O O O O O Hf O O Hf Hf O O O Hf Hf O O Hf O Hf Hf O Hf Hf Hf Hf O O Hf O Hf O O O O O O O O O O Hf O O O O Hf Hf Hf Hf O O O O Hf O Hf O O Hf O O O Ba Ba Ba Ga O Ba O Ga Ba O O O Ba O O O", "tags": "01001111001000010100011011110001001000001110110010001011111100011010110121211222221112211222122211121112112111222212111121112122211212222221211111111111111111111", "positions_angstrom": [[7.958, 3.794, 7.513], [6.109, 8.784, 9.987], [5.118, 6.359, 5.213], [9.864, 5.05, 5.962], [2.952, 9.574, 9.485], [0.71, 2.876, 9.544], [3.369, 3.321, 11.075], [9.887, 8.171, 13.286], [9.252, 0.925, 7.664], [0.346, 1.408, 5.531], [4.89, 2.73, 11.399], [6.62, 9.999, 7.527], [1.799, 3.466, 8.475], [5.679, 4.941, 7.302], [5.818, 0.955, 5.354], [9.001, 6.784, 13.435], [1.825, 1.175, 6.209], [3.055, 5.158, 13.533], [1.164, 7.209, 6.42], [4.845, 2.131, 5.905], [5.746, 4.946, 5.669], [6.498, 3.525, 9.557], [7.447, 2.219, 11.787], [1.703, 10.051, 6.214], [1.001, 1.463, 10.467], [8.646, 6.64, 15.023], [7.034, 6.31, 11.31], [6.817, 4.727, 11.774], [5.318, 7.782, 7.543], [0.31, 5.913, 6.994], [3.46, 8.271, 5.868], [3.356, 4.708, 11.917], [8.858, 8.914, 8.693], [5.643, 9.071, 8.476], [3.434, 8.421, 10.58], [2.117, 8.838, 8.293], [7.311, 4.863, 5.204], [4.976, 3.59, 5.153], [1.847, 2.175, 7.497], [2.095, 8.552, 6.695], [9.284, 7.453, 9.331], [0.279, -0.019, 14.13], [8.157, 0.584, 10.017], [9.296, 1.217, 6.035], [7.55, 7.08, 12.662], [3.114, 3.72, 9.456], [4.357, 10.012, 8.794], [9.771, 6.56, 8.019], [7.981, 6.595, 10.014], [6.4, 3.652, 7.986], [5.002, 7.804, 5.943], [8.697, 2.614, 5.459], [-0.074, 7.566, 10.4], [8.28, 0.032, 5.485], [0.153, 0.249, 9.646], [10.156, 1.712, 11.563], [5.471, 6.751, 11.207], [9.236, 10.472, 8.955], [8.635, 1.108, 11.456], [9.49, 5.423, 12.8], [6.719, 10.214, 5.89], [3.318, 1.574, 5.631], [5.481, 2.404, 7.415], [2.112, 2.395, 11.533], [9.444, 9.7, 13.75], [8.514, 4.124, 6.016], [2.361, 0.361, 10.282], [6.064, 8.851, 5.265], [6.41, 3.299, 11.125], [3.706, 6.591, 13.818], [1.253, 4.799, 7.726], [5.007, 8.31, 11.136], [5.685, 2.027, 21.763], [5.859, 0.066, 18.096], [7.149, 2.025, 23.156], [4.006, 2.681, 17.666], [6.475, 3.74, 16.556], [0.432, 5.528, 21.766], [0.432, 9.032, 21.763], [0.434, 2.031, 21.773], [8.407, 9.041, 21.565], [3.196, 7.281, 23.522], [4.071, 0.3, 19.737], [8.126, 2.056, 14.667], [1.292, 3.072, 16.232], [6.002, 3.773, 23.585], [3.159, 9.042, 21.566], [3.187, 2.644, 15.799], [6.802, 8.879, 19.008], [3.194, 3.779, 23.532], [4.572, 7.276, 22.056], [7.154, 5.524, 23.154], [4.373, 3.876, 19.958], [0.757, 7.28, 23.575], [8.41, 2.028, 21.574], [4.566, 0.278, 22.055], [5.749, 3.99, 18.404], [1.896, 3.906, 19.597], [6.44, 7.756, 16.36], [9.816, 0.28, 22.058], [1.81, 7.206, 19.835], [5.631, 7.368, 18.128], [3.047, 8.929, 19.383], [6.007, 7.275, 23.581], [3.024, 5.573, 19.385], [3.06, 2.183, 19.42], [7.154, 9.029, 23.152], [0.558, 3.741, 18.056], [6.279, 1.887, 18.856], [1.413, 1.7, 18.55], [1.904, 5.528, 23.152], [5.681, 9.027, 21.766], [1.903, 2.029, 23.16], [8.442, 3.779, 23.529], [7.93, 0.44, 17.844], [0.75, 0.278, 23.584], [9.785, 5.432, 17.952], [8.413, 9.57, 15.012], [9.502, 7.332, 19.878], [9.22, 2.624, 17.602], [8.441, 0.277, 23.53], [4.386, 9.026, 17.865], [9.755, 3.634, 19.901], [8.548, 5.354, 19.502], [5.999, 0.278, 23.581], [9.415, 0.195, 19.91], [3.192, 0.28, 23.528], [0.753, 3.782, 23.587], [9.819, 7.28, 22.053], [8.352, 1.97, 19.397], [0.485, 7.196, 18.309], [9.818, 3.777, 22.061], [9.347, 8.389, 17.555], [8.409, 5.53, 21.569], [8.446, 7.282, 23.522], [3.161, 5.525, 21.569], [1.903, 9.032, 23.15], [3.159, 2.033, 21.574], [4.566, 3.774, 22.06], [7.302, 3.789, 19.698], [5.683, 5.523, 21.77], [7.52, 2.052, 16.432], [1.564, 8.928, 18.024], [3.229, 0.993, 14.892], [5.008, 9.142, 12.486], [0.148, 0.251, 16.823], [5.968, 0.583, 13.696], [0.782, 5.429, 11.072], [8.22, 8.088, 16.096], [1.716, 5.646, 17.781], [6.016, 5.705, 14.691], [4.354, 7.336, 19.883], [8.607, 9.063, 19.397], [-0.135, 3.144, 13.911], [5.892, 0.8, 16.273], [1.484, 5.063, 13.634], [4.479, 5.63, 17.889], [2.525, 9.067, 13.491], [8.522, -0.07, 12.572], [3.841, 4.012, 14.477], [6.924, 5.918, 18.562]]}, "run_times": ["melt and quench of 2 cells with the learned potential PET-MAD, 64 runs (161 atoms): 2,061 to 5,702 s each on 4 vCPUs (AMD EPYC, Intel Xeon).", "r²SCAN relaxation, 128 runs (161 atoms): 118 to 1,322 s each on 16 vCPUs (AMD EPYC, Intel Xeon).", "HSE06 single point, 4 runs (161 atoms): 533 to 965 s each on 16 vCPUs (AMD EPYC, Intel Xeon)."]}